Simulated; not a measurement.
{"formula": "Hf3Fe8Ga", "space_group": "R3m", "property": "plasma frequency and Fermi velocity", "method": {"name": "r²SCAN", "program": "The DFT code and BoltzTraP2 26.3.1", "known_error": "In our tests on 28 metals, its plasma frequencies missed the measured ones by 13% in the median and were mostly too high, most of all in the magnets Fe and FeSn, at 1.7 and 2.6 times the measured."}, "notes": ["BoltzTraP2 interpolated the bands from 396 irreducible k-points. The sums over the Fermi surface are at 300 K, without spin–orbit coupling. The plasma frequency is Drude's, unscreened. All electrons are taken to have one mean free path λ, which isn't calculated. Correlations that make electrons heavier are left out.", "These are the figures of the magnetic order that is given, and can change much with that order.", "The remaining notes are on the crystal's structure and ground state.", "r²SCAN puts the magnetic metals Cr, Fe and Co too low in energy beside many of their compounds, so one that has been made can seem unstable, most of all where that element is among its competing phases.", "r²SCAN can give a metal moments that are too large, or that the real one lacks, and can choose the wrong order."], "structure": {"cell": {"a": 4.919, "c": 24.044}, "sites": [["Hf", "3a", 0, 0, 0], ["Hf", "3a", 0, 0, 0.1274], ["Hf", "3a", 0, 0, 0.5064], ["Fe", "3a", 0, 0, 0.3146], ["Fe", "3a", 0, 0, 0.8149], ["Fe", "9b", 0.1664, 0.8336, 0.3979], ["Fe", "9b", 0.1676, 0.8324, 0.8987], ["Ga", "3a", 0, 0, 0.6299]], "relaxed_in": "r²SCAN", "starting_structure": "a calculated one from the Alexandria database"}, "values": {"plasma_frequency_eV": 2.66, "rms_fermi_velocity_1e5_m_per_s": 2.81, "resistivity_times_mean_free_path_1e-16_ohm_m2": 22.7, "lowest_plasma_frequency_eV": 2.65, "highest_plasma_frequency_eV": 2.69, "resistivity_times_mean_free_path_along_best_axis_1e-16_ohm_m2": 22.4, "resistivity_times_mean_free_path_along_worst_axis_1e-16_ohm_m2": 23.1, "spin_polarisation_of_current_percent": 43}, "ground_state": {"method": "r²SCAN", "program": "dft", "energy_above_hull_meV_per_atom": 37, "magnetic_order": "ferrimagnetic"}, "notes_on_the_results": {"notes": ["The plasma frequency is 2.65 eV in the ab plane and 2.69 along c, with a root mean square of 2.66.", "The resistivity times λ is 22.4 × 10⁻¹⁶ Ω m² in the ab plane and 23.1 along c, with a harmonic mean of 22.7.", "The mean plasma frequency is 2.25 eV for the majority spin and 1.43 eV for the minority spin, which add in squares. In these sums the two spins have 0.21 and 0.27 states per eV and atom, with root-mean-square velocities of 3.56 and 2.02 × 10⁵ m/s. With one relaxation time, the current's spin polarisation is 43%, in favour of the majority spin."]}, "run_times": {"this_property": ["r²SCAN single point with band energies, 5 runs (12 atoms, 512 k-points, spin-polarised): from 30 s (bands at 58 k-points) to 84 s (bands at 320 k-points) on 16 vCPUs (AMD EPYC), summing to 5.0 min.", "BoltzTraP2, band interpolation and Boltzmann transport, 3 runs (12 atoms): from 6 s (15 bands, 58 irreducible k-points) to 8 s (16 bands, 396 irreducible k-points) on 4 vCPUs (AMD EPYC), summing to 21 s.", "Together these used 82 vCPU-minutes."]}}